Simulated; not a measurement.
{"formula": "Y2CS", "space_group": "R-3m", "property": "lattice thermal conductivity", "of": {"temperature_K": 300}, "method": {"name": "the phonons' Boltzmann equation with three-phonon, four-phonon and isotope scattering, and wave-like tunnelling between branches, on forces from r²SCAN", "program": "The DFT code, phono3py 4.13 and FourPhonon 1.3, with our own scripts for the force constants", "known_error": "In our test of r²SCAN near 300 K on 44 crystals that are bonded in three dimensions, it lay typically 13% above single crystals' measured values and 50% above polycrystals', and one in ten was off by a factor of 2."}, "notes": ["The conductivity is a mean over directions, for the perfect lattice as it is at 0 K, whether or not that survives to this temperature.", "The force constants were fitted to the forces in 108 randomly displaced supercells, without the long-range forces of Born charges, for which the crystal's gap in r²SCAN is too narrow.", "The strongest bonds set the cubic forces' share, which says little of a loosely held atom.", "The carriers' medians are weighted by the heat that each mode carries, and that of the free path needn't be the product of the other two. These medians follow whichever modes still carry the heat, so more scattering can raise them.", "Branches are counted from the lowest at each wavevector.", "The phonons' mesh has 3,969 wavevectors, and a listed mode's share of the heat is that of all its equivalent wavevectors together. The modes nearest Γ also stand for the longer waves that the mesh misses, so their shares, and those of the lowest frequencies, depend on the mesh.", "Tunnelling between branches is in the conductivity, and is left out of the shares of the heat and of the medians.", "The grains' walls are taken to scatter every phonon. The values by axis within one grain include tunnelling.", "The crystal is taken as perfectly ordered, and any mixing of its elements on one kind of site, as in a solid solution, would usually lower the conductivity, and greatly if their masses differ widely.", "Wavevectors q are in the reciprocal axes of the conventional cell."], "caution": "The crystal's structure or ground state is in some doubt; see the notes after the results.", "values": {"conductivity_W_per_m_K": 12, "conductivity_by_axis_W_per_m_K": {"a": 13, "b": 13, "c": 10}, "isotopically_pure_conductivity_W_per_m_K": 12, "conductivity_in_100_nm_grains_W_per_m_K": 8.1, "conductivity_by_axis_within_one_100_nm_grain_W_per_m_K": {"a": 9.6, "b": 9.6, "c": 5.2}, "frequency_below_which_heat_is_carried_in_100_nm_grains_cm-1": {"50%": 122, "90%": 239}, "percent_of_heat_by_the_lowest_three_branches_in_100_nm_grains": 61, "lattice_thermal_diffusivity_mm2_per_s": 6.4, "isochoric_heat_capacity_MJ_per_m3_K": 1.91, "heat_carriers": {"median_free_path_nm": 32, "median_speed_km_per_s": 3.2, "median_lifetime_ps": 9.9, "percent_of_heat_capacity_that_carries_half_the_heat": 2.9}, "frequency_below_which_heat_is_carried_cm-1": {"50%": 95, "90%": 218}, "percent_of_heat_by_frequency_cm-1": {"0 to 50": 21, "50 to 100": 32, "100 to 150": 20, "150 to 200": 14, "200 to 250": 8, "250 to 300": 1, "over 300": 4}, "percent_of_heat_by_branch": {"1": 26, "2": 21, "3": 25, "4": 8, "5": 8, "6": 4, "7 to 12": 9}, "modes_that_carry_the_most_heat": [{"branch": 3, "at": "q = (0, 0, 1/3)", "equivalent_wavevectors": 2, "frequency_cm-1": 38, "speed_km_per_s": 6.4, "lifetime_ps": 180, "percent_of_heat": 3.8}, {"branch": 3, "at": "q = (1/21, 0, 0)", "equivalent_wavevectors": 6, "frequency_cm-1": 33, "speed_km_per_s": 6.7, "lifetime_ps": 58, "percent_of_heat": 2.9}, {"branch": 1, "at": "q = (0, 1/21, 1/3)", "equivalent_wavevectors": 6, "frequency_cm-1": 29, "speed_km_per_s": 3.8, "lifetime_ps": 150, "percent_of_heat": 2.4}, {"branch": 2, "at": "q = (1/21, 0, 1/3)", "equivalent_wavevectors": 6, "frequency_cm-1": 30, "speed_km_per_s": 4.0, "lifetime_ps": 100, "percent_of_heat": 1.9}, {"branch": 2, "at": "q = (1/21, 0, 0)", "equivalent_wavevectors": 6, "frequency_cm-1": 20, "speed_km_per_s": 4.0, "lifetime_ps": 89, "percent_of_heat": 1.6}, {"branch": 3, "at": "q = (0, 1/21, 1/3)", "equivalent_wavevectors": 6, "frequency_cm-1": 49, "speed_km_per_s": 6.2, "lifetime_ps": 37, "percent_of_heat": 1.6}, {"branch": 3, "at": "q = (1/21, 1/21, 1/3)", "equivalent_wavevectors": 12, "frequency_cm-1": 68, "speed_km_per_s": 6.2, "lifetime_ps": 16, "percent_of_heat": 1.1}, {"branch": 3, "at": "q = (0, 2/21, 1/3)", "equivalent_wavevectors": 6, "frequency_cm-1": 72, "speed_km_per_s": 6.0, "lifetime_ps": 32, "percent_of_heat": 1.0}], "heat_capacity_weighted_anharmonic_linewidth_percent_of_frequency": 1.5, "cubic_forces_at_classical_thermal_displacements_percent_of_harmonic": 13, "four_phonon_percent_of_heat_carrying_phonons_scattering": 6, "tunnelling_percent_of_conductivity": 1}, "structure": {"cell": {"a": 3.72, "c": 19.074}, "sites": [["Y", "6c", 0, 0, 0.263], ["C", "3a", 0, 0, 0], ["S", "3b", 0, 0, 0.5]], "relaxed_in": "r²SCAN", "starting_structure": "a calculated one from the Alexandria database"}, "ground_state": {"method": "r²SCAN", "program": "dft", "energy_above_hull_meV_per_atom": 0, "magnetic_order": "none"}, "notes_on_the_results": {"notes": ["The conductivity would be 7% higher without four-phonon scattering, and 2% lower in the relaxation-time approximation.", "Our own correction for the longest sound waves, which phono3py's mesh samples poorly, gives 8% of the conductivity.", "By the fitted force constants, the lowest optical mode at Γ is 137 cm⁻¹, moving the atoms mostly perpendicular to c, with 100% of its kinetic energy on Y; and the lowest mode of the waves that double the cell, at q = (0, 0, 3/2), is 77 cm⁻¹, moving the atoms mostly perpendicular to c, with 97% of its kinetic energy on Y. A mode can be low because its atoms are heavy, so these shares needn't show which atom is held most loosely.", "A separate calculation of its harmonic spectrum, by frozen waves, found no imaginary mode at its own wavevectors.", "The remaining notes are on the crystal's structure and ground state.", "In r²SCAN, a gap as narrow as this crystal's is often half the real one, or less."]}, "run_times": {"this_property": ["Drawing of randomly displaced supercells: 1 s on 4 vCPUs (AMD EPYC).", "r²SCAN single point, 110 runs: from 7 s (16 atoms, 4×4×4 k-mesh) to 41 s (32 atoms, 90 k-points) on 16 vCPUs, summing to 26 min.", "r²SCAN single point, 2 runs (16 atoms, 49 k-points): 16 to 19 s each on 4 vCPUs (AMD EPYC).", "phono3py and FourPhonon, phonon Boltzmann transport with three-phonon scattering and randomly sampled four-phonon processes, after a fit of force constants to given forces (4 atoms, 3,969 three-phonon q-points): 3.5 min on 16 vCPUs (AMD EPYC).", "Together these used 7.9 vCPU-hours."]}}